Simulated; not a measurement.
{"formula": "Mg2V2O7", "space_group": "P2_1/c", "property": "infrared spectrum", "method": {"name": "r²SCAN, from the harmonic vibrations at Γ and the Born charges", "program": "dft", "known_error": "In our tests of r²SCAN on 200 measured infrared and Raman lines of 41 crystals, half of the frequencies were within 1.6% and nine in ten within 7%, soft ones worst, but no intensity was compared with a measurement."}, "notes": ["By symmetry, the optical modes are 33Ag + 33Bg, seen in Raman spectra alone; and 32Au + 31Bu, seen in infrared spectra alone.", "Only a few kinds of bond are examined in naming a mode's motion, so it may also stretch others.", "The lines are at their harmonic, transverse frequencies. Stability away from Γ wasn't calculated. Intensities are areas, averaged over directions and for a mole of the formula as it's written. A relative one has the largest as 100, and is null where symmetry forbids the line. Brackets give the direction of the field that is absorbed. Only the main shares of the kinetic energy are given.", "The remaining notes are on the crystal's structure and ground state.", "In our tests on thirteen oxides of pentavalent V, the gap in r²SCAN was from 13% narrower than the measured one to 30% wider, and more often wider."], "structure": {"cell": {"a": 6.602, "b": 8.388, "c": 9.457, "beta": 100.71}, "sites": [["Mg", "4e", 0.1469, 0.1215, 0.4637], ["Mg", "4e", 0.3077, 0.1105, 0.1811], ["V", "4e", 0.1931, 0.02, 0.8143], ["V", "4e", 0.3595, 0.7419, 0.0308], ["O", "4e", 0.0288, 0.0781, 0.2472], ["O", "4e", 0.149, 0.6216, 0.9956], ["O", "4e", 0.1718, 0.1309, 0.9598], ["O", "4e", 0.2519, 0.1406, 0.6845], ["O", "4e", 0.3226, 0.6278, 0.652], ["O", "4e", 0.3917, 0.6297, 0.3767], ["O", "4e", 0.4295, 0.1307, 0.399]], "relaxed_in": "r²SCAN", "starting_structure": "a measured one from the Crystallography Open Database"}, "values": {"infrared_active_lines": 63, "strongest_line_cm-1": 838, "its_intensity_km_per_mol": 1414, "total_intensity_km_per_mol": 8584, "highest_polar_longitudinal_frequency_cm-1": 1025, "lines": [{"frequency_cm-1": 118, "symmetry": "Bg", "relative_intensity": null, "raman_active": true, "kinetic_energy": "V 44%, O 42%"}, {"frequency_cm-1": 119, "symmetry": "Ag", "relative_intensity": null, "raman_active": true, "kinetic_energy": "V 50%, O 39%", "motion": "shifts V₂O₇ groups"}, {"frequency_cm-1": 120, "symmetry": "Bu (⊥ b)", "relative_intensity": 0, "raman_active": false, "kinetic_energy": "O 39%, V 34%, Mg 27%"}, {"frequency_cm-1": 121, "symmetry": "Au (∥ b)", "relative_intensity": 0, "raman_active": false, "kinetic_energy": "O 44%, V 42%", "motion": "shifts V₂O₇ groups"}, {"frequency_cm-1": 130, "symmetry": "Bg", "relative_intensity": null, "raman_active": true, "kinetic_energy": "O 45%, V 44%"}, {"frequency_cm-1": 131, "symmetry": "Ag", "relative_intensity": null, "raman_active": true, "kinetic_energy": "O 70%, Mg 16%"}, {"frequency_cm-1": 135, "symmetry": "Ag", "relative_intensity": null, "raman_active": true, "kinetic_energy": "O 49%, Mg 29%, V 22%", "motion": "turns V₂O₇ groups"}, {"frequency_cm-1": 136, "symmetry": "Bg", "relative_intensity": null, "raman_active": true, "kinetic_energy": "O 48%, V 45%"}, {"frequency_cm-1": 138, "symmetry": "Au (∥ b)", "relative_intensity": 0, "raman_active": false, "kinetic_energy": "V 43%, O 35%, Mg 22%"}, {"frequency_cm-1": 147, "symmetry": "Bu (⊥ b)", "relative_intensity": 0, "raman_active": false, "kinetic_energy": "O 59%, V 37%"}, {"frequency_cm-1": 151, "symmetry": "Ag", "relative_intensity": null, "raman_active": true, "kinetic_energy": "O 59%, V 38%"}, {"frequency_cm-1": 153, "symmetry": "Au (∥ b)", "relative_intensity": 0, "raman_active": false, "kinetic_energy": "O 53%, V 39%"}, {"frequency_cm-1": 160, "symmetry": "Bg", "relative_intensity": null, "raman_active": true, "kinetic_energy": "O 65%, Mg 22%"}, {"frequency_cm-1": 164, "symmetry": "Au (∥ b)", "relative_intensity": 0, "raman_active": false, "kinetic_energy": "O 45%, V 39%, Mg 15%", "motion": "shifts V₂O₇ groups"}, {"frequency_cm-1": 169, "symmetry": "Ag", "relative_intensity": null, "raman_active": true, "kinetic_energy": "O 55%, V 31%", "motion": "turns V₂O₇ groups"}, {"frequency_cm-1": 174, "symmetry": "Ag", "relative_intensity": null, "raman_active": true, "kinetic_energy": "V 47%, O 45%", "motion": "shifts V₂O₇ groups"}, {"frequency_cm-1": 179, "symmetry": "Bu (⊥ b)", "relative_intensity": 0, "raman_active": false, "kinetic_energy": "O 53%, V 37%"}, {"frequency_cm-1": 185, "symmetry": "Au (∥ b)", "relative_intensity": 0, "raman_active": false, "kinetic_energy": "O 76%, Mg 17%", "motion": "bends V₂O₇ groups"}, {"frequency_cm-1": 187, "symmetry": "Bg", "relative_intensity": null, "raman_active": true, "kinetic_energy": "O 51%, V 26%, Mg 24%"}, {"frequency_cm-1": 198, "symmetry": "Bu (⊥ b)", "relative_intensity": 3, "raman_active": false, "kinetic_energy": "O 63%, Mg 22%, V 15%"}, {"frequency_cm-1": 202, "symmetry": "Ag", "relative_intensity": null, "raman_active": true, "kinetic_energy": "O 38%, V 36%, Mg 26%"}, {"frequency_cm-1": 208, "symmetry": "Bg", "relative_intensity": null, "raman_active": true, "kinetic_energy": "O 59%, V 30%"}, {"frequency_cm-1": 209, "symmetry": "Ag", "relative_intensity": null, "raman_active": true, "kinetic_energy": "Mg 43%, O 38%, V 19%"}, {"frequency_cm-1": 212, "symmetry": "Bg", "relative_intensity": null, "raman_active": true, "kinetic_energy": "O 52%, V 34%"}, {"frequency_cm-1": 215, "symmetry": "Au (∥ b)", "relative_intensity": 0, "raman_active": false, "kinetic_energy": "O 55%, Mg 29%, V 15%"}, {"frequency_cm-1": 216, "symmetry": "Bu (⊥ b)", "relative_intensity": 1, "raman_active": false, "kinetic_energy": "O 67%, V 20%", "motion": "bends V₂O₇ groups"}, {"frequency_cm-1": 223, "symmetry": "Au (∥ b)", "relative_intensity": 0, "raman_active": false, "kinetic_energy": "O 48%, V 29%, Mg 23%"}, {"frequency_cm-1": 223, "symmetry": "Bg", "relative_intensity": null, "raman_active": true, "kinetic_energy": "O 45%, Mg 40%"}, {"frequency_cm-1": 228, "symmetry": "Bu (⊥ b)", "relative_intensity": 3, "raman_active": false, "kinetic_energy": "O 80%"}, {"frequency_cm-1": 236, "symmetry": "Ag", "relative_intensity": null, "raman_active": true, "kinetic_energy": "O 66%, V 19%, Mg 16%", "motion": "bends V₂O₇ groups"}, {"frequency_cm-1": 237, "symmetry": "Bg", "relative_intensity": null, "raman_active": true, "kinetic_energy": "O 60%, Mg 25%"}, {"frequency_cm-1": 237, "symmetry": "Bu (⊥ b)", "relative_intensity": 0, "raman_active": false, "kinetic_energy": "O 49%, Mg 28%, V 23%"}, {"frequency_cm-1": 246, "symmetry": "Ag", "relative_intensity": null, "raman_active": true, "kinetic_energy": "Mg 48%, O 43%"}, {"frequency_cm-1": 246, "symmetry": "Au (∥ b)", "relative_intensity": 0, "raman_active": false, "kinetic_energy": "O 59%, Mg 36%"}, {"frequency_cm-1": 250, "symmetry": "Au (∥ b)", "relative_intensity": 0, "raman_active": false, "kinetic_energy": "O 68%, V 20%", "motion": "bends V₂O₇ groups"}, {"frequency_cm-1": 252, "symmetry": "Bg", "relative_intensity": null, "raman_active": true, "kinetic_energy": "O 74%, V 16%", "motion": "bends V₂O₇ groups"}, {"frequency_cm-1": 256, "symmetry": "Bu (⊥ b)", "relative_intensity": 6, "raman_active": false, "kinetic_energy": "O 66%, Mg 27%"}, {"frequency_cm-1": 266, "symmetry": "Bg", "relative_intensity": null, "raman_active": true, "kinetic_energy": "Mg 65%, O 23%"}, {"frequency_cm-1": 272, "symmetry": "Bg", "relative_intensity": null, "raman_active": true, "kinetic_energy": "O 70%, Mg 17%", "motion": "bends V₂O₇ groups"}, {"frequency_cm-1": 273, "symmetry": "Au (∥ b)", "relative_intensity": 2, "raman_active": false, "kinetic_energy": "Mg 47%, O 44%"}, {"frequency_cm-1": 273, "symmetry": "Bu (⊥ b)", "relative_intensity": 5, "raman_active": false, "kinetic_energy": "O 72%, Mg 21%", "motion": "bends V₂O₇ groups"}, {"frequency_cm-1": 276, "symmetry": "Ag", "relative_intensity": null, "raman_active": true, "kinetic_energy": "O 72%, Mg 17%", "motion": "bends V₂O₇ groups"}, {"frequency_cm-1": 280, "symmetry": "Au (∥ b)", "relative_intensity": 0, "raman_active": false, "kinetic_energy": "O 80%", "motion": "bends V₂O₇ groups"}, {"frequency_cm-1": 284, "symmetry": "Bu (⊥ b)", "relative_intensity": 8, "raman_active": false, "kinetic_energy": "Mg 53%, O 37%"}, {"frequency_cm-1": 290, "symmetry": "Ag", "relative_intensity": null, "raman_active": true, "kinetic_energy": "O 67%, V 21%", "motion": "bends V₂O₇ groups"}, {"frequency_cm-1": 296, "symmetry": "Bu (⊥ b)", "relative_intensity": 8, "raman_active": false, "kinetic_energy": "O 46%, Mg 36%, V 18%", "motion": "bends V₂O₇ groups"}, {"frequency_cm-1": 298, "symmetry": "Bg", "relative_intensity": null, "raman_active": true, "kinetic_energy": "O 50%, V 32%, Mg 18%", "motion": "bends V₂O₇ groups"}, {"frequency_cm-1": 303, "symmetry": "Bu (⊥ b)", "relative_intensity": 4, "raman_active": false, "kinetic_energy": "O 44%, Mg 35%, V 21%"}, {"frequency_cm-1": 308, "symmetry": "Au (∥ b)", "relative_intensity": 1, "raman_active": false, "kinetic_energy": "O 71%, Mg 19%", "motion": "bends V₂O₇ groups"}, {"frequency_cm-1": 315, "symmetry": "Bg", "relative_intensity": null, "raman_active": true, "kinetic_energy": "O 64%, Mg 30%", "motion": "bends V₂O₇ groups"}, {"frequency_cm-1": 318, "symmetry": "Au (∥ b)", "relative_intensity": 17, "raman_active": false, "kinetic_energy": "Mg 50%, O 40%", "motion": "stretches Mg–O"}, {"frequency_cm-1": 318, "symmetry": "Ag", "relative_intensity": null, "raman_active": true, "kinetic_energy": "O 66%, Mg 29%", "motion": "bends V₂O₇ groups"}, {"frequency_cm-1": 320, "symmetry": "Au (∥ b)", "relative_intensity": 2, "raman_active": false, "kinetic_energy": "O 75%, Mg 22%", "motion": "bends V₂O₇ groups"}, {"frequency_cm-1": 321, "symmetry": "Bu (⊥ b)", "relative_intensity": 9, "raman_active": false, "kinetic_energy": "O 62%, Mg 27%", "motion": "bends V₂O₇ groups"}, {"frequency_cm-1": 323, "symmetry": "Ag", "relative_intensity": null, "raman_active": true, "kinetic_energy": "O 55%, Mg 31%", "motion": "bends V₂O₇ groups"}, {"frequency_cm-1": 325, "symmetry": "Bg", "relative_intensity": null, "raman_active": true, "kinetic_energy": "Mg 55%, O 41%", "motion": "stretches Mg–O"}, {"frequency_cm-1": 327, "symmetry": "Au (∥ b)", "relative_intensity": 0, "raman_active": false, "kinetic_energy": "O 59%, Mg 25%, V 16%", "motion": "bends V₂O₇ groups"}, {"frequency_cm-1": 331, "symmetry": "Ag", "relative_intensity": null, "raman_active": true, "kinetic_energy": "O 54%, Mg 42%", "motion": "stretches Mg–O"}, {"frequency_cm-1": 332, "symmetry": "Bu (⊥ b)", "relative_intensity": 37, "raman_active": false, "kinetic_energy": "Mg 58%, O 34%", "motion": "stretches Mg–O"}, {"frequency_cm-1": 344, "symmetry": "Au (∥ b)", "relative_intensity": 2, "raman_active": false, "kinetic_energy": "Mg 52%, O 37%", "motion": "stretches Mg–O"}, {"frequency_cm-1": 346, "symmetry": "Ag", "relative_intensity": null, "raman_active": true, "kinetic_energy": "O 67%, Mg 21%", "motion": "bends V₂O₇ groups"}, {"frequency_cm-1": 347, "symmetry": "Bg", "relative_intensity": null, "raman_active": true, "kinetic_energy": "O 58%, Mg 33%", "motion": "stretches Mg–O"}, {"frequency_cm-1": 352, "symmetry": "Au (∥ b)", "relative_intensity": 2, "raman_active": false, "kinetic_energy": "O 62%, Mg 29%", "motion": "bends V₂O₇ groups"}, {"frequency_cm-1": 353, "symmetry": "Ag", "relative_intensity": null, "raman_active": true, "kinetic_energy": "Mg 50%, O 43%", "motion": "stretches Mg–O"}, {"frequency_cm-1": 354, "symmetry": "Bu (⊥ b)", "relative_intensity": 0, "raman_active": false, "kinetic_energy": "O 56%, Mg 26%, V 17%", "motion": "bends V₂O₇ groups"}, {"frequency_cm-1": 362, "symmetry": "Bg", "relative_intensity": null, "raman_active": true, "kinetic_energy": "O 68%, Mg 29%", "motion": "bends V₂O₇ groups"}, {"frequency_cm-1": 364, "symmetry": "Bg", "relative_intensity": null, "raman_active": true, "kinetic_energy": "O 65%, Mg 27%", "motion": "bends V₂O₇ groups"}, {"frequency_cm-1": 364, "symmetry": "Ag", "relative_intensity": null, "raman_active": true, "kinetic_energy": "O 55%, Mg 41%"}, {"frequency_cm-1": 366, "symmetry": "Au (∥ b)", "relative_intensity": 14, "raman_active": false, "kinetic_energy": "O 61%, Mg 28%", "motion": "bends V₂O₇ groups"}, {"frequency_cm-1": 370, "symmetry": "Bu (⊥ b)", "relative_intensity": 0, "raman_active": false, "kinetic_energy": "O 70%, Mg 23%", "motion": "bends V₂O₇ groups"}, {"frequency_cm-1": 373, "symmetry": "Ag", "relative_intensity": null, "raman_active": true, "kinetic_energy": "O 53%, Mg 39%", "motion": "stretches Mg–O"}, {"frequency_cm-1": 384, "symmetry": "Bu (⊥ b)", "relative_intensity": 2, "raman_active": false, "kinetic_energy": "O 53%, Mg 42%", "motion": "stretches Mg–O"}, {"frequency_cm-1": 385, "symmetry": "Au (∥ b)", "relative_intensity": 16, "raman_active": false, "kinetic_energy": "O 65%, Mg 26%", "motion": "bends V₂O₇ groups"}, {"frequency_cm-1": 388, "symmetry": "Ag", "relative_intensity": null, "raman_active": true, "kinetic_energy": "O 63%, Mg 35%", "motion": "bends V₂O₇ groups"}, {"frequency_cm-1": 388, "symmetry": "Bg", "relative_intensity": null, "raman_active": true, "kinetic_energy": "O 73%, Mg 22%", "motion": "bends V₂O₇ groups"}, {"frequency_cm-1": 392, "symmetry": "Au (∥ b)", "relative_intensity": 0, "raman_active": false, "kinetic_energy": "O 60%, Mg 35%", "motion": "bends V₂O₇ groups"}, {"frequency_cm-1": 393, "symmetry": "Bu (⊥ b)", "relative_intensity": 14, "raman_active": false, "kinetic_energy": "O 58%, Mg 40%", "motion": "stretches Mg–O"}, {"frequency_cm-1": 394, "symmetry": "Bg", "relative_intensity": null, "raman_active": true, "kinetic_energy": "O 55%, Mg 42%", "motion": "stretches Mg–O"}, {"frequency_cm-1": 403, "symmetry": "Bu (⊥ b)", "relative_intensity": 8, "raman_active": false, "kinetic_energy": "O 72%, Mg 19%", "motion": "bends V₂O₇ groups"}, {"frequency_cm-1": 411, "symmetry": "Au (∥ b)", "relative_intensity": 7, "raman_active": false, "kinetic_energy": "O 80%", "motion": "bends V₂O₇ groups"}, {"frequency_cm-1": 412, "symmetry": "Ag", "relative_intensity": null, "raman_active": true, "kinetic_energy": "O 78%, Mg 15%", "motion": "bends V₂O₇ groups"}, {"frequency_cm-1": 412, "symmetry": "Bg", "relative_intensity": null, "raman_active": true, "kinetic_energy": "O 64%, Mg 25%", "motion": "bends V₂O₇ groups"}, {"frequency_cm-1": 413, "symmetry": "Bu (⊥ b)", "relative_intensity": 10, "raman_active": false, "kinetic_energy": "O 84%", "motion": "bends V₂O₇ groups"}, {"frequency_cm-1": 425, "symmetry": "Ag", "relative_intensity": null, "raman_active": true, "kinetic_energy": "O 79%", "motion": "bends V₂O₇ groups"}, {"frequency_cm-1": 431, "symmetry": "Bg", "relative_intensity": null, "raman_active": true, "kinetic_energy": "O 75%, Mg 18%", "motion": "bends V₂O₇ groups"}, {"frequency_cm-1": 432, "symmetry": "Ag", "relative_intensity": null, "raman_active": true, "kinetic_energy": "O 83%", "motion": "bends V₂O₇ groups"}, {"frequency_cm-1": 435, "symmetry": "Bg", "relative_intensity": null, "raman_active": true, "kinetic_energy": "O 81%, Mg 17%", "motion": "bends V₂O₇ groups"}, {"frequency_cm-1": 440, "symmetry": "Bg", "relative_intensity": null, "raman_active": true, "kinetic_energy": "O 86%", "motion": "bends V₂O₇ groups"}, {"frequency_cm-1": 441, "symmetry": "Au (∥ b)", "relative_intensity": 0, "raman_active": false, "kinetic_energy": "O 77%, Mg 16%", "motion": "bends V₂O₇ groups"}, {"frequency_cm-1": 445, "symmetry": "Ag", "relative_intensity": null, "raman_active": true, "kinetic_energy": "O 79%, Mg 18%", "motion": "bends V₂O₇ groups"}, {"frequency_cm-1": 446, "symmetry": "Bu (⊥ b)", "relative_intensity": 12, "raman_active": false, "kinetic_energy": "O 82%", "motion": "bends V₂O₇ groups"}, {"frequency_cm-1": 454, "symmetry": "Bu (⊥ b)", "relative_intensity": 2, "raman_active": false, "kinetic_energy": "O 90%", "motion": "bends V₂O₇ groups"}, {"frequency_cm-1": 457, "symmetry": "Bg", "relative_intensity": null, "raman_active": true, "kinetic_energy": "O 85%", "motion": "bends V₂O₇ groups"}, {"frequency_cm-1": 465, "symmetry": "Ag", "relative_intensity": null, "raman_active": true, "kinetic_energy": "O 89%", "motion": "bends V₂O₇ groups"}, {"frequency_cm-1": 466, "symmetry": "Bu (⊥ b)", "relative_intensity": 0, "raman_active": false, "kinetic_energy": "O 80%, Mg 16%", "motion": "bends V₂O₇ groups"}, {"frequency_cm-1": 466, "symmetry": "Au (∥ b)", "relative_intensity": 5, "raman_active": false, "kinetic_energy": "O 83%", "motion": "bends V₂O₇ groups"}, {"frequency_cm-1": 475, "symmetry": "Au (∥ b)", "relative_intensity": 0, "raman_active": false, "kinetic_energy": "O 85%", "motion": "bends V₂O₇ groups"}, {"frequency_cm-1": 578, "symmetry": "Ag", "relative_intensity": null, "raman_active": true, "kinetic_energy": "O 70%, V 30%", "motion": "stretches V–O"}, {"frequency_cm-1": 579, "symmetry": "Bu (⊥ b)", "relative_intensity": 11, "raman_active": false, "kinetic_energy": "O 73%, V 27%", "motion": "stretches V–O"}, {"frequency_cm-1": 602, "symmetry": "Au (∥ b)", "relative_intensity": 0, "raman_active": false, "kinetic_energy": "O 69%, V 30%", "motion": "stretches V–O symmetrically"}, {"frequency_cm-1": 610, "symmetry": "Bg", "relative_intensity": null, "raman_active": true, "kinetic_energy": "O 69%, V 30%", "motion": "stretches V–O symmetrically"}, {"frequency_cm-1": 643, "symmetry": "Ag", "relative_intensity": null, "raman_active": true, "kinetic_energy": "O 72%, V 27%", "motion": "stretches V–O antisymmetrically"}, {"frequency_cm-1": 652, "symmetry": "Bg", "relative_intensity": null, "raman_active": true, "kinetic_energy": "O 73%, V 26%", "motion": "stretches V–O antisymmetrically"}, {"frequency_cm-1": 672, "symmetry": "Bu (⊥ b)", "relative_intensity": 44, "raman_active": false, "kinetic_energy": "O 71%, V 25%", "motion": "stretches V–O antisymmetrically"}, {"frequency_cm-1": 686, "symmetry": "Au (∥ b)", "relative_intensity": 64, "raman_active": false, "kinetic_energy": "O 70%, V 26%", "motion": "stretches V–O antisymmetrically"}, {"frequency_cm-1": 821, "symmetry": "Bu (⊥ b)", "relative_intensity": 64, "raman_active": false, "kinetic_energy": "O 65%, V 35%", "motion": "stretches V–O antisymmetrically"}, {"frequency_cm-1": 821, "symmetry": "Ag", "relative_intensity": null, "raman_active": true, "kinetic_energy": "O 69%, V 31%", "motion": "stretches V–O antisymmetrically"}, {"frequency_cm-1": 825, "symmetry": "Au (∥ b)", "relative_intensity": 53, "raman_active": false, "kinetic_energy": "O 68%, V 32%", "motion": "stretches V–O antisymmetrically"}, {"frequency_cm-1": 834, "symmetry": "Bg", "relative_intensity": null, "raman_active": true, "kinetic_energy": "O 71%, V 28%", "motion": "stretches V–O antisymmetrically"}, {"frequency_cm-1": 838, "symmetry": "Bu (⊥ b)", "relative_intensity": 100, "raman_active": false, "kinetic_energy": "O 67%, V 32%", "motion": "stretches V–O antisymmetrically"}, {"frequency_cm-1": 844, "symmetry": "Ag", "relative_intensity": null, "raman_active": true, "kinetic_energy": "O 69%, V 31%", "motion": "stretches V–O antisymmetrically"}, {"frequency_cm-1": 853, "symmetry": "Au (∥ b)", "relative_intensity": 18, "raman_active": false, "kinetic_energy": "O 78%, V 21%", "motion": "stretches V–O"}, {"frequency_cm-1": 856, "symmetry": "Ag", "relative_intensity": null, "raman_active": true, "kinetic_energy": "O 70%, V 30%", "motion": "stretches V–O antisymmetrically"}, {"frequency_cm-1": 861, "symmetry": "Bu (⊥ b)", "relative_intensity": 6, "raman_active": false, "kinetic_energy": "O 83%, V 16%", "motion": "stretches V–O"}, {"frequency_cm-1": 863, "symmetry": "Bg", "relative_intensity": null, "raman_active": true, "kinetic_energy": "O 76%, V 23%", "motion": "stretches V–O"}, {"frequency_cm-1": 868, "symmetry": "Au (∥ b)", "relative_intensity": 2, "raman_active": false, "kinetic_energy": "O 75%, V 25%", "motion": "stretches V–O"}, {"frequency_cm-1": 891, "symmetry": "Ag", "relative_intensity": null, "raman_active": true, "kinetic_energy": "O 85%", "motion": "stretches V–O"}, {"frequency_cm-1": 891, "symmetry": "Au (∥ b)", "relative_intensity": 0, "raman_active": false, "kinetic_energy": "O 86%", "motion": "stretches V–O"}, {"frequency_cm-1": 895, "symmetry": "Au (∥ b)", "relative_intensity": 0, "raman_active": false, "kinetic_energy": "O 73%, V 27%", "motion": "stretches V–O antisymmetrically"}, {"frequency_cm-1": 901, "symmetry": "Bg", "relative_intensity": null, "raman_active": true, "kinetic_energy": "O 83%, V 17%", "motion": "stretches V–O"}, {"frequency_cm-1": 902, "symmetry": "Bu (⊥ b)", "relative_intensity": 1, "raman_active": false, "kinetic_energy": "O 88%", "motion": "stretches V–O"}, {"frequency_cm-1": 916, "symmetry": "Bg", "relative_intensity": null, "raman_active": true, "kinetic_energy": "O 79%, V 20%", "motion": "stretches V–O"}, {"frequency_cm-1": 923, "symmetry": "Ag", "relative_intensity": null, "raman_active": true, "kinetic_energy": "O 82%, V 18%", "motion": "stretches V–O"}, {"frequency_cm-1": 926, "symmetry": "Bu (⊥ b)", "relative_intensity": 8, "raman_active": false, "kinetic_energy": "O 74%, V 26%", "motion": "stretches V–O antisymmetrically"}, {"frequency_cm-1": 929, "symmetry": "Bg", "relative_intensity": null, "raman_active": true, "kinetic_energy": "O 74%, V 25%", "motion": "stretches V–O antisymmetrically"}, {"frequency_cm-1": 969, "symmetry": "Ag", "relative_intensity": null, "raman_active": true, "kinetic_energy": "O 80%, V 20%", "motion": "stretches V–O"}, {"frequency_cm-1": 985, "symmetry": "Bu (⊥ b)", "relative_intensity": 14, "raman_active": false, "kinetic_energy": "O 78%, V 21%", "motion": "stretches V–O"}, {"frequency_cm-1": 994, "symmetry": "Au (∥ b)", "relative_intensity": 17, "raman_active": false, "kinetic_energy": "O 79%, V 21%", "motion": "stretches V–O"}, {"frequency_cm-1": 999, "symmetry": "Bg", "relative_intensity": null, "raman_active": true, "kinetic_energy": "O 75%, V 25%", "motion": "stretches V–O antisymmetrically"}]}, "ground_state": {"method": "r²SCAN", "program": "dft", "energy_above_hull_meV_per_atom": 0, "magnetic_order": "none"}, "notes_on_the_results": {"notes": ["The Born charges, as means over directions and each element's atoms, are 2.57 for Mg, 3.54 for V and −1.75 for O. A line's dipole needn't follow from the mean Born charges, since their principal values run from 1.80 to 3.18 for Mg, from 2.76 to 4.27 for V and from −3.72 to −0.71 for O."]}, "run_times": {"this_property": ["r²SCAN DFPT Γ-point phonons, permittivity and Born charges with their ground state (44 atoms, 24 k-points, further k-points of its own for the field's response): 3.5 min on 16 vCPUs (AMD EPYC)."]}}